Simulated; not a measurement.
{"formula": "SnSe2", "space_group": "P-3m1", "property": "relaxed structure and ground state", "method": {"name": "HSEsol", "program": "dft", "in_general": "The crystal is relaxed with density functional theory in a plane-wave PAW code, using HSEsol, a hybrid of PBEsol with a quarter of exact exchange at short range, with spin. DFT starts from a learned potential's guess (PET-MAD or PET-OMat) where that lies near the starting structure, and from the starting structure too where the guess goes far. A few collinear magnetic orders are tried wherever a moment survives, and the relaxation keeps the starting symmetry unless such an order lowers it. All this is at 0 K, for perfectly ordered crystals, without zero-point energy, spin–orbit coupling, a Hubbard U or long-range dispersion forces. Here r²SCAN relaxes each crystal first and searches its magnetic orders. HSEsol then relaxes it again on a coarser k-mesh, and its energy is corrected to the usual mesh by the change that r²SCAN shows between the two. In HSE06, where we tested it, that leaves an error of about 2 meV per atom in an insulator, and up to 20 in a metal. Where both functionals give a crystal no moments and a gap of over 0.15 eV, and r²SCAN shows that the coarser mesh displaces its structure, that is corrected in the same way.", "caveats": ["HSEsol keeps HSE06's screening length, which HSE06's authors chose partly by its agreement with 13 solids' measured band gaps, and this crystal may have been among them."]}, "values": {"volume_Å3_per_atom": 26.41, "density_g_per_cm3": 5.8, "formation_energy_eV_per_atom": -0.408, "band_gap_eV": 1.3, "least_direct_gap_eV": 1.83, "magnetic_order": "none"}, "structure": {"cell": {"a": 3.791, "c": 6.365}, "sites": [["Sn", "1a", 0, 0, 0], ["Se", "2d", "1/3", "2/3", 0.2447]], "relaxed_in": "HSEsol", "starting_structure": "a measured one from the Crystallography Open Database", "before_relaxation": {"space_group": "P-3m1", "cell": {"a": 3.811, "c": 6.136}, "sites": [["Sn", "1a", 0, 0, 0], ["Se", "2d", "1/3", "2/3", 0.249]]}}, "measured": ["Measured at an unlisted temperature: a = 3.811 Å and c = 6.136 Å (Liu and Chang, Journal of Alloys and Compounds, 1992; COD 1548807). The relaxed volume is 2.6% larger. In the measured cell, the relaxed fractional coordinates put every atom within 0.03 Å of its measured place."], "notes_on_the_results": {"notes": ["Relaxed SnSe₂: space group P-3m1, 3 atoms in the primitive cell, 26.41 Å³ per atom, 5.80 g/cm³", "Neighbours: Sn has 6 Se at 2.69 Å [SnSe₆ octahedron]. Se has 3 Sn at 2.69 Å. The shortest Sn–Sn distance is 3.79 Å.", "The strongest bonds, judged by their lengths, form layers, and the shortest contact between those is Se–Se at 3.92 Å.", "Formation energy: −0.408 eV per atom, from grey Sn (space group Fd-3m) and trigonal Se (space group P3_121).", "Magnetism: no moments.", "r²SCAN had relaxed the crystal to 27.79 Å³ per atom.", "Band gap (HSEsol): 1.30 eV, indirect, from a point near k = (0.15, 0, 0.14) to a point near k = (0, 0.47, 0.36). The least direct gap is 1.83 eV, at a point near k = (0, 0.46, 0.29). On this structure r²SCAN's gap is 1.03 eV, and its least direct gap is 1.52 eV. Here k is in the reciprocal axes of the conventional cell."]}, "run_times": {"this_calculation": ["r²SCAN single point, 5 runs (3 atoms): from 3 s (75 k-points) to 4 s (576 k-points) on 4 vCPUs (AMD EPYC), summing to 18 s.", "r²SCAN relaxation, 4 runs (3 atoms): from 4 s (75 k-points, 6 steps) to 8 s (576 k-points, 7 steps) on 4 vCPUs (AMD EPYC), summing to 25 s.", "HSEsol relaxation (3 atoms, 75 k-points, 8 steps): 40 s on 16 vCPUs (AMD EPYC).", "HSEsol single point (3 atoms, 75 k-points): 5 s on 16 vCPUs (AMD EPYC).", "r²SCAN single point with band energies, 3 runs (3 atoms, 144 k-points): from 3 s (bands at 15 k-points) to 5 s (bands at 126 k-points) on 4 vCPUs (AMD EPYC), summing to 12 s.", "HSEsol single point with band energies (3 atoms, 240 k-points, bands at 3 k-points): 15 s on 16 vCPUs (AMD EPYC).", "Together these used 20 vCPU-minutes."]}}